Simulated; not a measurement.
{"formula": "Sr2RuO4", "space_group": "I4/mmm", "property": "relaxed structure and ground state", "method": {"name": "PBE0", "program": "dft", "in_general": "The crystal is relaxed with density functional theory in a plane-wave PAW code, using PBE0, a hybrid functional with a quarter of exact exchange, with spin. DFT starts from a learned potential's guess (PET-MAD or PET-OMat) where that lies near the starting structure, and from the starting structure too where the guess goes far. A few collinear magnetic orders are tried wherever a moment survives, and the relaxation keeps the starting symmetry unless such an order lowers it. All this is at 0 K, for perfectly ordered crystals, without zero-point energy, spin–orbit coupling, a Hubbard U or long-range dispersion forces. Here r²SCAN relaxes each crystal first and searches its magnetic orders. PBE0 then relaxes it again on a coarser k-mesh, and its energy is corrected to the usual mesh by the change that r²SCAN shows between the two. In HSE06, where we tested it, that leaves an error of about 2 meV per atom in an insulator, and up to 20 in a metal. Where both functionals give a crystal no moments and a gap of over 0.15 eV, and r²SCAN shows that the coarser mesh displaces its structure, that is corrected in the same way."}, "caution": "Some of these results are doubtful; see the notes after them.", "structure": {"cell": {"a": 3.874, "c": 12.701}, "sites": [["Sr", "4e", 0, 0, 0.3526], ["Ru", "2a", 0, 0, 0], ["O", "4c", 0, 0.5, 0], ["O", "4e", 0, 0, 0.1614]], "relaxed_in": "PBE0", "starting_structure": "a measured one from the Crystallography Open Database", "before_relaxation": {"space_group": "I4/mmm", "cell": {"a": 3.871, "c": 12.702}, "sites": [["Sr", "4e", 0, 0, 0.3538], ["Ru", "2a", 0, 0, 0], ["O", "4c", 0, 0.5, 0], ["O", "4e", 0, 0, 0.163]]}}, "values": {"volume_Å3_per_atom": 13.62, "density_g_per_cm3": 5.93, "formation_energy_eV_per_atom": -2.208, "band_gap_eV": 2.32, "least_direct_gap_eV": 2.32, "magnetic_order": "antiferromagnetic", "net_spin_moment_μB_per_formula_unit": 0.0, "largest_atomic_spin_moment_μB": 1.03}, "measured": ["Measured at an unlisted temperature: a = 3.871 Å and c = 12.702 Å (Miwa et al., Journal of the European Ceramic Society, 2007; COD 1542588). The relaxed volume is 0.1% larger. In the measured cell, the relaxed fractional coordinates put every atom within 0.02 Å of its measured place."], "notes_on_the_results": {"notes": ["Relaxed Sr₂RuO₄: space group I4/mmm, 7 atoms in the primitive cell, 13.62 Å³ per atom, 5.93 g/cm³", "Neighbours: Sr has 9 O (1 at 2.43, 4 at 2.69 and 4 at 2.75 Å). Ru has 6 O (4 at 1.94 and 2 at 2.05 Å) [RuO₆ octahedron]. O1 has 2 Ru at 1.94 Å (180° apart) and 4 Sr at 2.69 Å. O2 has 1 Ru at 2.05 Å and 5 Sr (1 at 2.43 and 4 at 2.75 Å). The shortest Sr–Ru distance is 3.32 Å, Sr–Sr 3.75 Å and Ru–Ru 3.87 Å.", "Formation energy: −2.208 eV per atom, from fcc Sr (space group Fm-3m), hcp Ru (space group P6_3/mmc) and O₂ molecules.", "Magnetism: antiferromagnetic, with no net moment. Spins are opposed in all of the Ru–Ru pairs at 3.87 Å and in none at 5.48 Å. The spins form alternating (110) layers, 2.7 Å apart. The pairs that O bridges at over 140° are Ru–O–Ru at 3.87 Å (180°), all opposed. The moments within atomic spheres, whose radii are about 0.4 of each atom's shortest bond and so grow with it, are Ru ±1.03, O1 ±0.12 μB. r²SCAN's lowest order has no gap, so the orders were also searched in r²SCAN with a U, and its best with opposed spins was then relaxed in PBE0, as were parallel spins. In PBE0 it lies 106 meV per Ru below them. In r²SCAN itself, the best order with opposed spins lies 2.1 meV per Ru above parallel spins.", "The d or f electrons can settle in several states. Started from orbitals that a U had ordered, they end 6 meV per atom lower than from the usual start, before PBE0 moves any atom, and that state is given. The U itself isn't in the result.", "This state shifts atoms by up to 0.04 Å, which is averaged out in the structure above. Before that averaging, Ru has 6 O (2 at 1.90, 2 at 1.98 and 2 at 2.05 Å).", "PBE0 began from r²SCAN's result, and ran on a coarser k-mesh. r²SCAN makes this crystal a metal, unlike PBE0, so it can't correct the energy for that mesh, which may leave it off by a few meV per atom.", "r²SCAN had relaxed the crystal to 13.72 Å³ per atom.", "Band gap (PBE0): 2.32 eV, direct. That is in the zone of the magnetic cell, which is twice as large as the crystal's primitive cell and folds its bands. On this structure r²SCAN has no gap."]}, "run_times": {"this_calculation": ["r²SCAN single point, 12 runs: from 3 s (7 atoms, 243 k-points, light settings) to 75 s (14 atoms, 100 k-points, spin-polarised) on 4 vCPUs, summing to 4.5 min.", "r²SCAN single point, 8 runs (spin-polarised): from 12 s (14 atoms, 144 k-points, light settings) to 71 s (28 atoms, 400 k-points) on 16 vCPUs, summing to 4.4 min.", "r²SCAN relaxation, 3 runs (spin-polarised): from 36 s (7 atoms, 400 k-points, 7 steps) to 87 s (28 atoms, 120 k-points, 6 steps) on 16 vCPUs, summing to 3.2 min.", "r²SCAN+U single point, 14 runs: from 5 s (7 atoms, 243 k-points, light settings) to 56 s (7 atoms, 972 k-points, spin-polarised) on 4 vCPUs (Intel Xeon), summing to 5.2 min.", "r²SCAN+U single point, 2 runs (14 atoms, spin-polarised): 9 s (144 k-points, light settings) and 22 s (200 k-points) on 16 vCPUs (AMD EPYC).", "r²SCAN+U search for the lowest filling of the orbitals, 2 runs (spin-polarised, light settings): 8 s (14 atoms, 3×3×3 k-mesh) and 87 s (7 atoms, 32 k-points) on 4 vCPUs (Intel Xeon).", "PBE0 single point, 8 runs (spin-polarised): from 62 s (7 atoms, 200 k-points) to 9.5 min (14 atoms, 100 k-points) on 16 vCPUs, summing to 35 min.", "PBEsol+U single point, 17 runs (spin-polarised): from 3 s (7 atoms, 32 k-points) to 44 s (14 atoms, 3×3×3 k-mesh) on 4 vCPUs, summing to 3.3 min.", "PBEsol+U search for the lowest filling of the orbitals, 4 runs (spin-polarised, light settings): from 22 s (7 atoms, 32 k-points) to 3.7 min (14 atoms, 3×3×3 k-mesh) on 4 vCPUs, summing to 8.7 min.", "PBE0 single point, with its SCF unconverged, 2 runs (14 atoms, 100 k-points, spin-polarised): 65 s to 1.9 min each on 16 vCPUs (AMD EPYC).", "PBE0 relaxation, 3 runs (spin-polarised): from 4.4 min (7 atoms, 200 k-points, 6 steps) to 13 min (14 atoms, 100 k-points, 6 steps) on 16 vCPUs (AMD EPYC), summing to 28 min.", "r²SCAN single point with band energies, 3 runs (14 atoms, 504 k-points, spin-polarised): from 46 s (bands at 51 k-points) to 90 s (bands at 15 k-points) on 16 vCPUs, summing to 3.2 min.", "PBE0 single point with band energies (14 atoms, 90 k-points, bands at 5 k-points, spin-polarised): 6.4 min on 16 vCPUs (Intel Xeon).", "Together these used 24 vCPU-hours."]}}